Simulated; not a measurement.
{"material": "amorphous Ge₂₈Sn₈Te₆₄", "family": "selector and phase-change alloys", "design": {"base": "Te", "second": "Sn", "second_percent": 8, "third": "Ge", "third_percent": 28, "fourth": null, "fourth_percent": 0}, "nominal_atomic_percent": {"Ge": 28.0, "Sn": 8.0, "Te": 64.0}, "method": "One cell of this glass, which learned potentials quenched from the melt and DFT then relaxed. One cell's values scatter about the glass's. The melts were cooled under a load, which was chosen to bring six trial glasses near their measured densities. So fast a quench leaves more disorder than a real glass has, and the composition may really crystallise or unmix. VASP then calculated the cells in r²SCAN+rVV10 at one k-point, without spin. A cell counts as relaxed if no force is over 0.15 eV/Å. A learned potential proposes how the ions follow a strain or a field, and directions in which it slides are pinned. That can leave one cell's modulus a fifth too high. The moduli are Voigt's averages, an upper bound. Neighbours are counted within 0.4 Å of the sum of their covalent radii but not across four-membered rings, and their means are over the atoms. The mean bond length averages each kind of bond's median. The formation energy is from the elements' crystals and molecules, whose runs had their own cutoff and k-meshes, with no correction. The electrons' responses are plain r²SCAN's. The spectrum is of independent electrons on a finer mesh, with the empty bands raised by HSE06's shift. Tauc's line is fitted where α is 100,000 to 400,000 per cm. The index is at 1550 nm, from that spectrum alone. The index leaves out the defects' absorption, below the Tauc gap or under 0.25 eV in r²SCAN. A nearly gapless cell's index can be a fifth from the others'.", "check_against_measurements": {"summary": "Against measurements on chalcogenide films and glasses, this method's mean error, and its root-mean-square error in a change, were: density 3% low and 4% (32 cases, and 1 with no value); Young's modulus 14% low and 20% (32 cases); index 7% high and 11% (18 cases); dielectric constant κ 4% high and 24% (8 cases, and 2 with no value); Tauc gap 22% low and 29% (27 cases). Over amorphous materials of all sorts, they were 1% high and 2% for 50 bond lengths, and 1% high and 13% for 53 coordination numbers. Between like materials the Tauc gap did no better than predicting no change. There were too few cases to judge dielectric constant κ. No formation energy or thermal conductivity was compared.", "properties": {"density": {"bar": "met", "least_change_taken_as_resolved": "10%"}, "Young's modulus": {"bar": "missed, with an error in a change of 20%, against a bar of 13% and 44% for predicting no change", "least_change_taken_as_resolved": "22%"}, "refractive index": {"bar": "missed, with an error in a change of 11%, against a bar of 3.5% and 22% for predicting no change", "least_change_taken_as_resolved": "13%"}, "mean bond length": {"bar": "missed, with an error in a change of 2.7% among films, against a bar of 2% and 22% for predicting no change", "least_change_taken_as_resolved": "4%"}, "mean coordination number": {"bar": "missed, with an error in a change of 13% (15% among films), against a bar of 10% and 69% for predicting no change", "least_change_taken_as_resolved": "17%"}}, "failed": {"Tauc gap, between like materials": "an error in a change of 29%, against a bar of 9% and 24% for predicting no change"}}, "atoms_in_the_cell": {"Ge": 28, "Sn": 8, "Te": 64}, "density_g_per_cm3": 5.551, "youngs_modulus_gpa": 22.514, "mean_coordination": 2.78, "mean_bond_length_angstrom": 2.8, "formation_energy_ev_per_atom": 0.027, "refractive_index": 4.943, "tauc_gap_ev": 0.388, "bulk_modulus_gpa": 18.163, "shear_modulus_gpa": 8.703, "hse06_gap_between_levels_at_gamma_ev": 0.68, "failures": ["It gave no response to a field. The electrons didn't reach self-consistency."], "structure_from_the_learned_potential": {"cubic_cell_side_angstrom": 14.838, "positions_angstrom": {"Ge": [[2.083, 2.387, 3.914], [2.928, 12.279, 8.028], [4.102, 4.952, 11.441], [11.787, 0.235, 4.601], [4.449, 11.559, 3.945], [1.927, 13.901, 1.642], [3.968, 2.462, 0.707], [11.776, 2.861, 5.93], [11.282, 10.853, 6.847], [5.923, 3.02, 3.92], [7.024, 9.118, 0.796], [9.135, 6.258, 0.999], [11.268, 7.443, 0.196], [2.022, 9.706, 12.756], [8.804, 10.893, 6.993], [13.885, 6.424, 5.369], [6.999, 13.375, 6.56], [0.417, 13.875, 12.973], [13.652, 10.589, 14.139], [9.831, 10.092, 13.29], [5.783, 11.458, 12.936], [6.599, 7.206, 4.423], [9.805, 11.475, 9.791], [0.273, 3.53, 7.241], [4.069, 3.279, 7.641], [12.882, 3.806, 0.558], [0.185, 2.089, 0.385], [2.019, 8.779, 6.12]], "Sn": [[0.653, 13.336, 5.272], [13.476, 10.475, 11.324], [9.541, 7.372, 9.198], [9.524, 2.378, 1.557], [3.857, 0.99, 10.872], [7.628, 14.067, 2.666], [14.74, 6.771, 13.388], [7.396, 3.12, 10.071]], "Te": [[1.6, 14.27, 9.101], [4.321, 11.191, 9.934], [10.063, 14.468, 6.557], [7.164, 1.41, 0.563], [11.503, 10.052, 0.804], [2.251, 6.836, 7.798], [8.433, 8.248, 6.659], [7.5, 7.288, 13.874], [3.193, 6.036, 13.672], [4.191, 13.401, 6.035], [10.163, 4.345, 3.491], [4.04, 12.004, 0.103], [6.317, 5.13, 8.285], [5.982, 4.251, 1.408], [13.003, 12.698, 3.864], [11.194, 5.264, 7.551], [7.572, 0.831, 5.104], [1.791, 11.563, 3.265], [12.539, 10.03, 4.723], [11.441, 7.225, 5.103], [4.488, 9.374, 5.57], [0.106, 0.684, 3.006], [12.234, 13.031, 7.881], [7.622, 13.698, 10.08], [9.24, 5.123, 11.266], [5.704, 3.11, 12.374], [14.115, 13.028, 0.303], [4.051, 0.787, 2.9], [0.806, 7.806, 4.025], [6.26, 9.8, 8.387], [9.387, 1.042, 10.315], [6.165, 14.078, 12.442], [0.812, 10.814, 7.303], [4.093, 4.709, 5.151], [11.758, 9.329, 8.962], [14.313, 6.505, 7.964], [11.424, 3.63, 9.879], [4.398, 8.482, 12.806], [7.684, 11.528, 4.677], [0.755, 8.234, 10.977], [12.209, 1.569, 12.689], [2.416, 3.691, 9.84], [2.295, 0.663, 13.744], [4.576, 6.403, 2.636], [7.971, 9.585, 10.742], [14.04, 3.88, 4.669], [7.873, 11.449, 14.754], [10.924, 12.261, 12.196], [13.287, 6.296, 1.444], [10.565, 14.689, 2.178], [10.409, 3.913, 14.214], [5.32, 6.9, 10.229], [14.115, 3.764, 12.941], [5.609, 1.271, 8.449], [7.87, 4.788, 4.991], [2.028, 1.512, 6.601], [1.816, 4.001, 1.424], [13.79, 0.002, 11.077], [12.018, 7.626, 12.49], [8.528, 8.432, 2.813], [4.505, 9.561, 1.469], [1.543, 12.053, 11.447], [0.823, 9.072, 0.244], [13.201, 1.873, 8.136]]}}, "structure_relaxed_by_dft": {"cubic_cell_side_angstrom": 14.941, "positions_angstrom": {"Ge": [[1.989, 2.324, 3.845], [3.06, 12.416, 7.955], [4.117, 4.929, 11.356], [11.997, 0.141, 4.685], [4.561, 11.557, 3.895], [2.016, 13.959, 1.649], [4.023, 2.55, 0.765], [11.8, 2.68, 6.1], [11.622, 10.897, 7.145], [6.008, 3.12, 3.974], [7.097, 9.266, 0.807], [9.01, 6.246, 1.085], [11.195, 7.412, 0.243], [1.836, 9.744, 12.545], [9.08, 10.84, 7.008], [13.999, 6.402, 5.432], [6.973, 13.489, 6.663], [0.557, 13.983, 13.15], [13.553, 10.75, 13.865], [9.823, 10.212, 13.274], [5.783, 11.612, 13.051], [6.583, 7.374, 4.486], [9.685, 11.492, 9.874], [0.276, 3.558, 7.348], [4.002, 3.183, 7.616], [13.135, 3.946, 0.765], [0.255, 2.172, 0.41], [2.043, 8.841, 6.216]], "Sn": [[0.622, 13.354, 5.232], [13.508, 11.267, 10.854], [9.333, 6.904, 9.325], [9.616, 2.462, 1.864], [3.897, 0.887, 11.049], [7.746, 14.188, 2.737], [14.482, 6.934, 13.254], [7.498, 2.989, 10.188]], "Te": [[1.725, 14.485, 8.925], [4.462, 11.293, 9.844], [10.206, 14.444, 6.571], [7.292, 1.52, 0.713], [11.499, 10.106, 0.616], [2.235, 6.9, 7.936], [8.614, 8.263, 6.714], [7.508, 7.444, 13.975], [3.053, 6.153, 13.431], [4.302, 13.527, 5.921], [10.296, 4.592, 3.609], [4.217, 12.247, 0.255], [6.839, 5.184, 8.344], [6.026, 4.403, 1.512], [13.104, 12.642, 3.847], [11.202, 5.056, 7.747], [7.783, 0.771, 5.255], [1.882, 11.603, 3.279], [12.367, 10.04, 4.801], [11.53, 7.204, 5.346], [4.513, 9.428, 5.642], [0.094, 0.605, 2.964], [12.536, 13.158, 7.968], [7.542, 13.768, 10.004], [9.285, 4.763, 11.62], [5.664, 3.118, 12.447], [14.182, 13.046, 0.236], [4.044, 0.767, 2.868], [0.788, 7.893, 4.126], [6.538, 9.926, 8.347], [9.466, 0.928, 10.151], [6.325, 14.203, 12.518], [0.892, 10.982, 7.307], [4.169, 4.868, 5.187], [11.708, 9.363, 9.263], [14.422, 6.507, 8.044], [11.436, 3.513, 10.15], [4.22, 8.605, 12.676], [7.78, 11.603, 4.839], [0.251, 8.635, 10.844], [12.418, 1.564, 12.979], [2.4, 3.592, 9.852], [2.428, 0.718, 13.963], [4.527, 6.517, 2.711], [7.944, 9.631, 10.854], [14.083, 3.821, 4.777], [7.949, 11.6, 14.822], [10.855, 12.443, 12.14], [13.414, 6.527, 1.416], [10.696, 14.847, 2.29], [10.677, 3.854, 14.614], [5.47, 6.838, 10.197], [14.206, 3.804, 13.126], [5.613, 1.276, 8.543], [7.894, 4.913, 5.03], [2.105, 1.48, 6.622], [1.867, 4.051, 1.628], [14.072, 0.129, 11.262], [11.707, 7.456, 12.598], [8.581, 8.468, 2.829], [4.539, 9.695, 1.395], [1.873, 12.241, 11.656], [0.675, 9.237, 14.865], [13.332, 1.822, 8.197]]}}, "run_times": ["melt and quench on a learned NEP in LAMMPS, and an anneal on PET-MAD-S 1.6, 6 runs (100 atoms): 1,506 to 5,139 s each on 4 vCPUs (AMD EPYC, Intel Xeon).", "r²SCAN+rVV10 relaxation in VASP, 6 runs (100 atoms): 924 to 3,066 s each on 16 vCPUs (AMD EPYC).", "a step, with no result, 4 runs: 70 to 9,866 s each on 16 vCPUs (AMD EPYC, Intel Xeon).", "r²SCAN+rVV10 elastic constants in VASP, 6 runs (100 atoms): 1,114 to 1,820 s each on 16 vCPUs (AMD EPYC, Intel Xeon).", "HSE06 levels in VASP, 4 runs (100 atoms): 190 to 292 s each on 16 vCPUs (AMD EPYC, Intel Xeon).", "r²SCAN optical spectrum in VASP, 4 runs (100 atoms): 439 to 1,139 s each on 16 vCPUs (AMD EPYC, Intel Xeon)."]}